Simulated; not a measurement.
{"formula": "Sc2Pt2Bi", "space_group": "P4/mbm", "property": "Bader charges", "method": {"name": "r²SCAN, with Bader's analysis of the density", "program": "our DFT code", "known_error": "In our tests on over 100 crystals, our DFT code's and VASP's mean charges of an element differed by 0.01 e in the median, and by about 0.3 e at most, in perchlorates, where our DFT code's match a calculation with all the electrons."}, "notes": ["A Bader charge is not an oxidation state: in a salt it's usually smaller, and in an alloy it also counts how the atoms share the space.", "Our own script averages the atoms' charges, and gives any maximum of the density on a bond between two like atoms of a non-metal or metalloid to those atoms.", "Electrons between the atoms, as in an electride, count as an atom's unless the density has a maximum there.", "The values leave out spin–orbit coupling."], "structure": {"cell": {"a": 7.747, "c": 3.308}, "sites": [["Sc", "4g", 0.1608, 0.6608, 0], ["Pt", "4h", 0.3708, 0.8708, 0.5], ["Bi", "2b", 0, 0, 0.5]], "relaxed_in": "r²SCAN", "starting_structure": "a calculated one from the Alexandria database"}, "values": {"mean_charges_e": {"Sc": 1.66, "Pt": -1.55, "Bi": -0.22}, "mean_basin_volumes_Å3": {"Sc": 10.7, "Pt": 25.3, "Bi": 27.3}}, "ground_state": {"method": "r²SCAN", "program": "our DFT code", "energy_above_hull_meV_per_atom": 94, "magnetic_order": "none"}, "run_times": {"this_property": ["Our DFT code, r²SCAN single point with Bader charges (10 atoms, 450 k-points): 23 s on 4 vCPUs (AMD EPYC)."]}}